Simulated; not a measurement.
{"series": "Mg in the voids of amorphous equal alloys of Ru", "what_changes": "the other metal", "about": "These values are gathered from the members' own records, and the series may have further members that aren't given here. A pair of members is compared in the methods that have both. The methods disagree on it if two put it in opposite orders, each by more than any stated margin, and it's otherwise too close to tell if one is within that margin. Signs are counted likewise. A percentage is null where the mean size is within the margin. Agreement between methods doesn't show that they're right.", "quantities": [{"quantity": "the mean solution energy of an extra atom that was put into a void, against its element, in eV", "methods_and_checks": ["Plane-wave PAW DFT, on paths that a learned potential proposed, in cells of 100 to 120 atoms that learned potentials quenched. The other methods are single points on them, and PBEsol's and RPBE's are scaled to their own volumes. This missed its check. In 16 scored cases in glasses of metals alone, the main method's mean barrier was on average 48% from the measured activation energy of diffusion (Hahn et al., 1987; Dörner and Mehrer, 1991; Sharma et al., 1994; Faupel et al., 2003; Rigoni et al., 2024), and too low in all, where our mark was 20%. So these single hops' barriers and rates shouldn't be taken for those of long-range diffusion. Changes between guests in one glass were off by a mean of 0.18 eV, or 65% of their measured size, and 8 of the 8 over 0.3 eV had the right sign. Ag's mean barrier in CuZr was 32% over a doubtful measurement that we had set aside beforehand. No solution energy was checked. Sites differ, so in nitrides and carbides a case's mean solution energy has a standard error of about 0.24 eV (34% of its typical size), and its mean barrier one of 0.23 eV (18%). In other hosts those are 0.16 eV (26%) and 0.18 eV (16%)."], "members": [{"member": "amorphous Ru₅₀Ti₅₀", "note": "5 of 6 places gave a value. In 3 of 6 places it took a host atom's site.", "PBEsol": 0.7, "RPBE": 0.65}, {"member": "amorphous Ru₅₀Zr₅₀", "note": "In 2 of 6 places it took a host atom's site. Its record has doubts on 1 of 6 places.", "r²SCAN": 0.49, "PBEsol": 0.41, "RPBE": 0.43}, {"member": "amorphous Ru₅₀Ta₅₀", "note": "In 2 of 6 places it took a host atom's site. Its record has doubts on 1 of 6 places.", "r²SCAN": 0.88, "PBEsol": 0.91, "RPBE": 0.87}]}, {"quantity": "the mean barrier of the lowest single hop that was found from where it came to rest, in eV", "methods_and_checks": ["Plane-wave PAW DFT, on paths that a learned potential proposed, in cells of 100 to 120 atoms that learned potentials quenched. The other methods are single points on them, and PBEsol's and RPBE's are scaled to their own volumes. This missed its check. In 16 scored cases in glasses of metals alone, the main method's mean barrier was on average 48% from the measured activation energy of diffusion (Hahn et al., 1987; Dörner and Mehrer, 1991; Sharma et al., 1994; Faupel et al., 2003; Rigoni et al., 2024), and too low in all, where our mark was 20%. So these single hops' barriers and rates shouldn't be taken for those of long-range diffusion. Changes between guests in one glass were off by a mean of 0.18 eV, or 65% of their measured size, and 8 of the 8 over 0.3 eV had the right sign. Ag's mean barrier in CuZr was 32% over a doubtful measurement that we had set aside beforehand. No solution energy was checked. Sites differ, so in nitrides and carbides a case's mean solution energy has a standard error of about 0.24 eV (34% of its typical size), and its mean barrier one of 0.23 eV (18%). In other hosts those are 0.16 eV (26%) and 0.18 eV (16%)."], "members": [{"member": "amorphous Ru₅₀Ti₅₀", "note": "5 of 6 places gave a value. In 3 of 6 places it took a host atom's site.", "r²SCAN": 0.8, "PBEsol": 0.75, "RPBE": 0.75}, {"member": "amorphous Ru₅₀Zr₅₀", "note": "In 2 of 6 places it took a host atom's site. Its record has doubts on 1 of 6 places.", "r²SCAN": 1.24, "PBEsol": 1.26, "RPBE": 1.18}, {"member": "amorphous Ru₅₀Ta₅₀", "note": "In 2 of 6 places it took a host atom's site. Its record has doubts on 1 of 6 places.", "r²SCAN": 1.52, "PBEsol": 1.52, "RPBE": 1.39}], "agreement": {"margin": 0.05, "all methods": {"on_each_member's_sign": {"agree": 3, "disagree": 0}, "on_each_pair's_order": {"agree": 3, "disagree": 0}}, "PBEsol against r²SCAN": {"on_each_member's_sign": {"agree": 3, "disagree": 0}, "on_each_pair's_order": {"agree": 3, "disagree": 0}, "mean_difference": -0.01, "mean_absolute_difference_as_percent_of_the_mean_size": 2.0, "mean_absolute_difference_in_changes_between_members_as_percent_of_their_mean_size": 9.7}, "RPBE against r²SCAN": {"on_each_member's_sign": {"agree": 3, "disagree": 0}, "on_each_pair's_order": {"agree": 3, "disagree": 0}, "mean_difference": -0.08, "mean_absolute_difference_as_percent_of_the_mean_size": 6.7, "mean_absolute_difference_in_changes_between_members_as_percent_of_their_mean_size": 11.1}}}, {"quantity": "the mean energy at that hop's top, against the guest's element, in eV", "methods_and_checks": ["Plane-wave PAW DFT, on paths that a learned potential proposed, in cells of 100 to 120 atoms that learned potentials quenched. The other methods are single points on them, and PBEsol's and RPBE's are scaled to their own volumes. This missed its check. In 16 scored cases in glasses of metals alone, the main method's mean barrier was on average 48% from the measured activation energy of diffusion (Hahn et al., 1987; Dörner and Mehrer, 1991; Sharma et al., 1994; Faupel et al., 2003; Rigoni et al., 2024), and too low in all, where our mark was 20%. So these single hops' barriers and rates shouldn't be taken for those of long-range diffusion. Changes between guests in one glass were off by a mean of 0.18 eV, or 65% of their measured size, and 8 of the 8 over 0.3 eV had the right sign. Ag's mean barrier in CuZr was 32% over a doubtful measurement that we had set aside beforehand. No solution energy was checked. Sites differ, so in nitrides and carbides a case's mean solution energy has a standard error of about 0.24 eV (34% of its typical size), and its mean barrier one of 0.23 eV (18%). In other hosts those are 0.16 eV (26%) and 0.18 eV (16%)."], "members": [{"member": "amorphous Ru₅₀Ti₅₀", "note": "5 of 6 places gave a value. In 3 of 6 places it took a host atom's site.", "r²SCAN": 1.52, "PBEsol": 1.44, "RPBE": 1.4}, {"member": "amorphous Ru₅₀Zr₅₀", "note": "In 2 of 6 places it took a host atom's site. Its record has doubts on 1 of 6 places.", "r²SCAN": 1.73, "PBEsol": 1.67, "RPBE": 1.61}, {"member": "amorphous Ru₅₀Ta₅₀", "note": "In 2 of 6 places it took a host atom's site. Its record has doubts on 1 of 6 places.", "r²SCAN": 2.4, "PBEsol": 2.43, "RPBE": 2.26}], "agreement": {"margin": 0.05, "all methods": {"on_each_member's_sign": {"agree": 3, "disagree": 0}, "on_each_pair's_order": {"agree": 3, "disagree": 0}}, "PBEsol against r²SCAN": {"on_each_member's_sign": {"agree": 3, "disagree": 0}, "on_each_pair's_order": {"agree": 3, "disagree": 0}, "mean_difference": -0.0367, "mean_absolute_difference_as_percent_of_the_mean_size": 3.0, "mean_absolute_difference_in_changes_between_members_as_percent_of_their_mean_size": 12.5}, "RPBE against r²SCAN": {"on_each_member's_sign": {"agree": 3, "disagree": 0}, "on_each_pair's_order": {"agree": 3, "disagree": 0}, "mean_difference": -0.127, "mean_absolute_difference_as_percent_of_the_mean_size": 6.7, "mean_absolute_difference_in_changes_between_members_as_percent_of_their_mean_size": 2.3}}}]}